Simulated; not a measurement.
{"formula": "Sr2AcUO6", "space_group": "P2_1/c", "property": "magnetic ordering temperature, exchange couplings and magnons", "method": {"name": "r²SCAN+U (U = 1 eV on uranium) fit to collinear orders' energies, with a classical Monte Carlo", "program": "The DFT code and UppASD 6.0.2", "known_error": "Our tests had too few crystals with such spins to give its error."}, "notes": ["These values belong to the calculated collinear order, which may well not be the real one, and another order would have others.", "The couplings are from the energies of collinear orders, with the relaxed crystal held. 17 runs were made, in cells of up to 40 atoms. The k-meshes have 16 to 36 points.", "The Curie–Weiss temperature is much rougher than an ordering temperature, and can have the wrong sign where couplings compete.", "With the same couplings, quantum spins S would have mean-field and Curie–Weiss temperatures (S + 1)/S times as large as these classical ones.", "With a U the couplings and magnons may still be too strong. Classical spins order too low, which can hide that in the temperature.", "The remaining notes are on the crystal's structure and ground state.", "The ground state's moments on uranium are the spins alone, without the orbital moments that spin–orbit coupling brings. The real moments on uranium, and their order, may be quite different, or they may vanish.", "In our tests on UO₂, CeO₂ and CeF₃, the gap in r²SCAN+U was about 1 to 3 eV too narrow (against the measured gaps in Chen and Kaltsoyannis, J. Phys. Chem. C 126, 11426, 2022; Lukens et al., Chemical Science, 2023; and Itoh et al., Journal of Luminescence, 2009).", "With spin–orbit coupling a gap in r²SCAN+U is usually too narrow, so it needn't be nearer the real one than the gap without.", "r²SCAN+U can choose the wrong magnetic order, or give one to a crystal that really has none."], "caution": "Some of these results are doubtful; see the notes after them.", "structure": {"cell": {"a": 6.087, "b": 6.327, "c": 10.687, "beta": 124.75}, "sites": [["Sr", "4e", 0.2566, 0.048, 0.7434], ["Ac", "2a", 0, 0, 0], ["U", "2d", 0.5, 0, 0.5], ["O", "4e", 0.149, 0.0655, 0.2708], ["O", "4e", 0.264, 0.6764, 0.0537], ["O", "4e", 0.4018, 0.2183, 0.0773]], "relaxed_in": "r²SCAN+U (U = 1 eV on uranium)", "starting_structure": "a calculated one from the Alexandria database"}, "values": {"curie_temperature_K": null}, "ground_state": {"method": "r²SCAN+U", "program": "dft", "energy_above_hull_meV_per_atom": 21, "magnetic_order": "ferromagnetic", "kind_of_order_is_decided_in_this_method": false}, "notes_on_the_results": {"notes": ["Because of the f moments of U, none of the figures below is given as a value.", "They are fitted to E = −Σ J e·e over pairs of unit vectors, so a positive J favours parallel spins. There are 6 couplings, out to 8.8 Å, which take in those of longer bonds. The fit has no separate term for one bond within that reach, at 8.78 Å, so its coupling is either missing or taken in by others. The fit misses the energies by 0.00 meV per spin, where those energies span 0.31 meV per spin. The spins are U 1.0 μB, by the orders' net moments. Spin–orbit coupling is left out, and the functional describes the f moments of U badly, so what follows may be far from the truth. One of the orders lies 0.16 meV per spin below the calculated order.", "The chief couplings in meV, each with the first atom's number of such neighbours: U–U +0.01 (2 at 6.09 Å), +0.03 (4 at 6.21 Å), +0.01 (4 at 6.21 Å), 0.00 (2 at 6.33 Å), −0.08 (2 at 8.78 Å), −0.02 (2 at 8.78 Å).", "All of one atom's couplings add up to: U −0.05 meV.", "Cooled in UppASD, the model ends in another collinear order, 0.16 meV per spin below this order. In that state the U–U pairs at 6.21 Å that are parallel in this order have a mean cosine of 0.00, and the U–U pairs at 8.78 Å that are parallel in this order have a mean cosine of −1.00.", "In a classical Monte Carlo (UppASD) the cooled state orders at 0.76 K, against 1.1 K in mean field. That state isn't the collinear order that was calculated. The order's stiffness depends on distant couplings, which stand in for all longer ones, so the Monte Carlo's figure is rough. The Curie–Weiss temperature is −0.18 K for these classical spins.", "The remaining notes are on the crystal's structure and ground state.", "The magnetic order is undecided, since the lowest states are too close to rank with confidence.", "The gap depends on the order: in r²SCAN+U and on the same k-points, another state, with opposed spins and no net moment, has a gap that is 0.11 eV wider."]}, "run_times": {"this_property": ["r²SCAN+U single point, 16 runs (spin-polarised): from 27 s to 2.0 min (both of those: 40 atoms, 18 k-points) on 16 vCPUs, summing to 17 min.", "r²SCAN+U single point (20 atoms, 36 k-points, spin-polarised): 58 s on 4 vCPUs (Intel Xeon).", "UppASD, classical Heisenberg Monte Carlo temperature scan with the model's ground state (2 spins and 16 couplings per cell, supercells of some thousands of spins): 36 s on 16 vCPUs (AMD EPYC).", "Together these used 4.7 vCPU-hours."]}}